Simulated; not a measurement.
{"formula": "CuInS2", "space_group": "I-42d", "property": "the electronic and static permittivities, Born charges and optical vibrations at Γ", "method": {"name": "the dielectric response, starting from the crystal as relaxed in r²SCAN0", "program": "our DFT code", "run_in": "r²SCAN0", "as_run": ["Our DFT code calculated the response to a field and the vibrations at Γ by perturbation theory in r²SCAN0, for the relaxed crystal. The force constants come from a coarser k-mesh than usual, and are corrected by the change that r²SCAN shows between the two."], "by_quantity": ["birefringence: r²SCAN0, of the electrons alone, at long wavelengths; in size", "refractive index: r²SCAN0, of the electrons alone, at long wavelengths"], "in_general": "Perturbation theory gives the electronic permittivity and, except in most magnets, the Born charges. Where it can't take the ground state's functional, another stands in. Harmonic vibrations give the ions' part. Against measurements, r²SCAN's electronic permittivity was typically 5% off (HSE06's 2%), at worst 31% high or 66% low, and the top frequency 3%. Across 120 crystals, r²SCAN's static permittivity was typically 4% off below 20, and 21% above. Our DFT code gives the electrons' response and force constants. A repeat uses VASP. Our own scripts take slopes where runs give only forces or Berry phases, impose symmetry and sum rules, find the modes, and apply Gonze and Lee's formulas."}, "notes": ["Our DFT code calculated the response to a field and the vibrations at Γ by perturbation theory in r²SCAN0, for the relaxed crystal. The force constants come from a coarser k-mesh than usual, and are corrected by the change that r²SCAN shows between the two."], "structure": {"cell": {"a": 5.516, "c": 11.145}, "sites": [["Cu", "4a", 0, 0, 0], ["In", "4b", 0, 0, 0.5], ["S", "8d", 0.2294, 0.25, 0.125]], "relaxed_in": "r²SCAN0", "starting_structure": "a measured one from the Crystallography Open Database"}, "values": {"electronic_permittivity": 6.0, "static_permittivity": 8.7, "refractive_index": 2.45, "birefringence": 0.008, "lowest_optical_vibration_at_Γ_in_cm⁻¹": 72, "highest_vibration_at_Γ_without_the_longitudinal_shift_in_cm⁻¹": 341, "highest_vibration_at_Γ_with_the_longitudinal_shift_in_cm⁻¹": 362}, "notes_on_the_results": {"notes": ["Electronic permittivity ε∞, with the ions held: 6.01 in the plane of a and b and 5.98 along c, with a mean of 6.00. Well below the gap and above the vibrations, the mean gives a refractive index of 2.450, and the birefringence is 0.008, with the lower index for a field along c.", "Born charges in e, as means over directions: Cu +0.87, In +2.90, S −1.88 (principal values −2.55, −1.73 and −1.38).", "Static permittivity, with the ions free and the cell held: 8.48 in the plane of a and b and 9.24 along c, with a mean of 8.73. Of the 2.73 that the ions add to the mean, 0.84 comes from the vibration at 239 cm⁻¹ (kinetic energy 80% S and 13% Cu), 0.69 from that at 232 cm⁻¹ (75% S and 18% Cu) and 0.61 from that at 299 cm⁻¹ (79% S and 20% In). The lowest vibration that adds 0.1 or more is at 82 cm⁻¹ (55% Cu, 35% In and 10% S), and adds 0.13. The polar vibrations' mean frequency, weighted by what each adds and taken over inverse squares, is 213 cm⁻¹.", "Optical vibrations at Γ, without the longitudinal shift, in cm⁻¹: 72* (×2), 82*, 92, 92* (×2), 137* (×2), 160, 232*, 239* (×2), 272, 299* (×2), 300, 331* (×2), 332, 334*, 341. Those marked * are infrared-active. The lowest one's kinetic energy is 65% Cu, 22% In and 13% S, and the highest one's 100% S. With the field that a long polar wave brings, the highest frequency in any direction is 362 cm⁻¹, and that vibration's kinetic energy is 83% S and 16% In."]}, "run_times": {"this_calculation": ["Our DFT code, r²SCAN0 DFPT Γ-point phonons with their ground state (8 atoms, 32 k-points): 7.3 min on 16 vCPUs (Intel Xeon).", "Our DFT code, r²SCAN DFPT Γ-point phonons with their ground state (8 atoms, 32 k-points): 2.5 min on 4 vCPUs (AMD EPYC).", "Our DFT code, r²SCAN DFPT Γ-point phonons with their ground state (8 atoms, 245 k-points): 4.3 min on 16 vCPUs (Intel Xeon).", "Our DFT code, r²SCAN0 single point (8 atoms, 75 k-points): 30 s on 16 vCPUs (AMD EPYC).", "Our DFT code, r²SCAN0 DFPT permittivity and Born charges with their ground state, 2 runs (8 atoms): 5.1 min (75 k-points) and 98 min (245 k-points) on 32 vCPUs.", "Together these used 58 vCPU-hours."]}}